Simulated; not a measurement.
{"formula": "SrPdAl3", "space_group": "Pnma", "property": "electric field gradients and quadrupole couplings", "method": {"name": "r²SCAN", "program": "our DFT code", "known_error": "In our tests on 74 crystals, 83 quadrupole couplings of various elements lay typically 10% from the measured ones, and within 25% four times in five, though small ones can be far off."}, "notes": ["The gradients are for atoms at rest. Vzz is the tensor's principal value of largest size. A coupling is the size of eQVzz/h, for the isotope's tabulated quadrupole moment Q (Stone, IAEA, INDC(NDS)-0833, 2021). A site's number counts its element's sites in the structure's order.", "The gradient at Pd is what is left of large parts that cancel. In our repeats of gradients over 0.3 × 10²¹ V/m² that passed our other checks, our DFT code's and VASP's sizes differed by over a quarter at 3 of 36 sites of Pd and 12 of 55 of Pt."], "caution": "Some of these results are doubtful; see the notes after them.", "structure": {"cell": {"a": 8.435, "b": 4.28, "c": 11.359}, "sites": [["Sr", "4c", 0.1791, 0.25, 0.0086], ["Pd", "4c", 0.1114, 0.25, 0.3599], ["Al", "4c", 0.0555, 0.25, 0.5876], ["Al", "4c", 0.3521, 0.25, 0.7261], ["Al", "4c", 0.3844, 0.25, 0.2737]], "relaxed_in": "r²SCAN", "starting_structure": "a calculated one from the Alexandria database"}, "values": {"sites": {"Sr": {"Vzz_1e21_V_per_m2": 5.4, "asymmetry": 0.24, "isotope": "87Sr", "quadrupole_coupling_size_MHz": 39.8, "highest_NQR_line_MHz": 6.61}, "Pd": {"Vzz_1e21_V_per_m2": -2.82, "asymmetry": 0.24, "isotope": "105Pd", "quadrupole_coupling_size_MHz": 45.0, "highest_NQR_line_MHz": 13.3}, "Al1": {"Vzz_1e21_V_per_m2": 1.38, "asymmetry": 0.7, "Vzz_axis": "at 54° to its shortest bond (to Pd)", "isotope": "27Al", "quadrupole_coupling_size_MHz": 4.91, "highest_NQR_line_MHz": 1.36}, "Al2": {"Vzz_1e21_V_per_m2": 1.44, "asymmetry": 0.83, "Vzz_axis": "at 89° to its shortest bond (to Pd)", "isotope": "27Al", "quadrupole_coupling_size_MHz": 5.12, "highest_NQR_line_MHz": 1.39}, "Al3": {"Vzz_1e21_V_per_m2": -4.17, "asymmetry": 0.12, "Vzz_axis": "towards a neighbouring Pd", "isotope": "27Al", "quadrupole_coupling_size_MHz": 14.8, "highest_NQR_line_MHz": 4.42}}}, "ground_state": {"method": "r²SCAN", "program": "our DFT code", "energy_above_hull_meV_per_atom": 45, "magnetic_order": "none"}, "notes_on_the_results": {"notes": ["By Löwdin's projections, Al1's p orbital along the axis of Vzz holds 0.68 electrons, and the two across it 0.75 each on average; Al2's p orbital along the axis of Vzz holds 0.69 electrons, and the two across it 0.77 each on average; Al3's p orbital along the axis of Vzz holds 0.83 electrons, and the two across it 0.63 each on average. These counts move charge from anions to cations, so they compare only between sites with like neighbours, and to about 0.03 electron. In our tests an imbalance of under 0.2 electron followed the gradient poorly.", "At Sr and Pd, a coarser mesh of k-points may change the gradient by up to a quarter, or by 0.04 × 10²¹ V/m² where it is small.", "Where the asymmetry is near 1, Vzz's sign and axis say little.", "The remaining notes are on the crystal's structure and ground state.", "Another structure of this formula, one built by analogy with a form of SrPdGa₃, in space group Cmcm, lies 32 meV per atom below the crystal."]}, "run_times": {"this_property": ["Our DFT code, r²SCAN single point with electric field gradients, 2 runs (20 atoms): 14 s (240 k-points) and 22 s (480 k-points) on 16 vCPUs (Intel Xeon).", "Our DFT code, r²SCAN single point (20 atoms, 240 k-points): 25 s on 16 vCPUs (Intel Xeon).", "Together these used 16 vCPU-minutes."]}}